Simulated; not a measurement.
{"formula": "GdOs2", "space_group": "P6_3/mmc", "property": "Bader charges", "method": {"name": "r²SCAN, with Bader's analysis of the density", "program": "our DFT code", "known_error": "In our tests on over 100 crystals, our DFT code's and VASP's mean charges of an element differed by 0.01 e in the median, and by about 0.3 e at most, in perchlorates, where our DFT code's match a calculation with all the electrons."}, "notes": ["A Bader charge is not an oxidation state: in a salt it's usually smaller, and in an alloy it also counts how the atoms share the space.", "Our own script averages the atoms' charges, and gives any maximum of the density on a bond between two like atoms of a non-metal or metalloid to those atoms.", "Electrons between the atoms, as in an electride, count as an atom's unless the density has a maximum there.", "The values leave out spin–orbit coupling.", "The remaining notes are on the crystal's structure and ground state.", "r²SCAN can choose the wrong magnetic order in a metal."], "caution": "The crystal's structure or ground state is in some doubt; see the notes after the results.", "structure": {"cell": {"a": 5.289, "c": 8.96}, "sites": [["Gd", "4f", "1/3", "2/3", 0.0658], ["Os", "2a", 0, 0, 0], ["Os", "6h", 0.8295, 0.659, 0.25]], "relaxed_in": "r²SCAN", "starting_structure": "a measured one from the Crystallography Open Database"}, "values": {"mean_charges_e": {"Gd": 1.51, "Os": -0.76}, "mean_basin_volumes_Å3": {"Gd": 15.4, "Os": 19.4}}, "ground_state": {"method": "r²SCAN", "program": "our DFT code", "energy_above_hull_meV_per_atom": 0, "magnetic_order": "ferromagnetic"}, "notes_on_the_results": {"notes": ["The remaining notes are on the crystal's structure and ground state.", "Learned potentials relaxed some other structures of this formula and put them higher, and DFT didn't calculate them, so one may still be lower."]}, "run_times": {"this_property": ["Our DFT code, r²SCAN single point with Bader charges (12 atoms, 600 k-points, spin-polarised): 79 s on 16 vCPUs (Intel Xeon)."]}}